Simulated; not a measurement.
{"formula": "DyMoO4Br", "space_group": "P-1", "property": "electronic permittivity and Born charges", "method": {"name": "HSE06 perturbation theory, with the ions held, on the structure from r²SCAN", "program": "our DFT code", "known_error": "In our tests of HSE06 on 19 crystals without moments, the electronic permittivity was typically 2% from the measured one, and at worst 35% too low, but no tested crystal had 4f in the core."}, "notes": ["The indices and the reflectance, at normal incidence, hold well below the gap and above the vibrations, and the polarisability is by Clausius and Mossotti's relation. A single permittivity is a mean over directions, and the single index and the reflectance follow from the mean electronic permittivity. The principal indices are listed lowest first, and the birefringence is their spread.", "Tensors have x along a and y in the plane of a and b, and a Born tensor is that of the atom at its site's listed position, with a row for each direction of the field. An element's sites are numbered in the structure's order.", "The structure's stability wasn't tested in HSE06.", "The remaining notes are on the crystal's structure and ground state.", "Dy is calculated as trivalent, with its 4f electrons held in the core, so their moment and levels are left out. Its PAW file is pslibrary's, regenerated with an added f projector that was set by agreement with VASP.", "The gap in r²SCAN is usually too narrow, but the 4f levels that are left out, above all Pr's and Tb's, can really lie inside a wide gap, and make the real one narrower still."], "caution": "The crystal's structure or ground state is in some doubt; see the notes after the results.", "structure": {"cell": {"a": 6.895, "b": 7.209, "c": 10.859, "alpha": 103.78, "beta": 107.73, "gamma": 94.25}, "sites": [["Dy", "2i", 0.1171, 0.3406, 0.2334], ["Dy", "2i", 0.157, 0.1112, 0.7321], ["Mo", "2i", 0.2279, 0.8151, 0.1335], ["Mo", "2i", 0.2723, 0.5898, 0.6269], ["O", "2i", 0.0956, 0.0127, 0.1814], ["O", "2i", 0.134, 0.639, 0.1997], ["O", "2i", 0.1563, 0.7855, 0.702], ["O", "2i", 0.1611, 0.7326, 0.9589], ["O", "2i", 0.1679, 0.5065, 0.4503], ["O", "2i", 0.2246, 0.4043, 0.6983], ["O", "2i", 0.462, 0.3462, 0.3311], ["O", "2i", 0.5046, 0.1205, 0.7946], ["Br", "2i", 0.2391, 0.0005, 0.4799], ["Br", "2i", 0.3136, 0.284, 0.0195]], "relaxed_in": "r²SCAN", "starting_structure": "a calculated one from the Materials Project"}, "values": {"electronic_permittivity": 3.61, "refractive_index": 1.9, "principal_refractive_indices": [1.845, 1.913, 1.943], "birefringence": 0.098, "reflectance_below_the_gap": 0.096, "electronic_polarisability_Å3_per_formula_unit": 13.7, "electronic_permittivity_tensor": [[3.66, 0.02, 0.02], [0.02, 3.41, 0.04], [0.02, 0.04, 3.77]], "born_charges_e": [{"site": "Dy1", "mean": 4.83, "tensor": [[4.51, 0.05, -0.09], [0.07, 4.55, 0.17], [0.01, -0.02, 5.44]]}, {"site": "Dy2", "mean": 4.39, "tensor": [[4.59, 0.05, 0.01], [0.25, 4.21, 0.18], [0.13, 0.05, 4.38]]}, {"site": "Mo1", "mean": 4.63, "tensor": [[4.93, 0.06, 0.45], [-0.04, 4.33, 0.01], [-0.04, 0.23, 4.64]]}, {"site": "Mo2", "mean": 4.77, "tensor": [[4.8, 0.07, 0.03], [0.02, 4.72, -0.06], [0.61, 0.06, 4.78]]}, {"site": "O1", "mean": -2.23, "tensor": [[-2.3, 0.72, 0.62], [0.94, -3.0, -0.58], [0.66, -0.46, -1.39]]}, {"site": "O2", "mean": -1.99, "tensor": [[-1.36, -0.53, 0.42], [-0.7, -3.34, 0.75], [0.43, 0.61, -1.26]]}, {"site": "O3", "mean": -2.33, "tensor": [[-2.48, 0.84, 0.81], [1.1, -3.03, -0.72], [0.8, -0.61, -1.49]]}, {"site": "O4", "mean": -1.87, "tensor": [[-1.01, 0, -0.48], [0.01, -0.81, -0.11], [-0.41, -0.1, -3.8]]}, {"site": "O5", "mean": -2.0, "tensor": [[-1.08, 0.01, 0.12], [-0.06, -0.85, -0.27], [-0.14, -0.43, -4.07]]}, {"site": "O6", "mean": -1.97, "tensor": [[-1.03, -0.65, 0.25], [-0.85, -3.66, 1.0], [0.22, 0.93, -1.21]]}, {"site": "O7", "mean": -1.9, "tensor": [[-3.64, -0.32, -1.02], [-0.47, -0.81, -0.1], [-1.18, -0.08, -1.26]]}, {"site": "O8", "mean": -2.01, "tensor": [[-3.91, -0.27, -1.25], [-0.27, -0.78, -0.16], [-1.27, -0.16, -1.33]]}, {"site": "Br1", "mean": -1.16, "tensor": [[-1.08, -0.03, -0.09], [0.01, -0.79, -0.03], [-0.03, 0.04, -1.62]]}, {"site": "Br2", "mean": -1.16, "tensor": [[-0.94, 0, 0.22], [-0.02, -0.74, -0.08], [0.21, -0.08, -1.81]]}]}, "ground_state": {"method": "r²SCAN", "program": "our DFT code", "energy_above_hull_meV_per_atom": 0, "magnetic_order_without_4f_moments": "none"}, "notes_on_the_results": {"notes": ["The remaining notes are on the crystal's structure and ground state.", "Learned potentials relaxed some other structures of this formula and put them higher, and DFT didn't calculate them, so one may still be lower."]}, "run_times": {"this_property": ["Our DFT code, HSE06 single point (28 atoms, 12 k-points): 4.1 min on 16 vCPUs (Intel Xeon).", "Our DFT code, HSE06 DFPT permittivity and Born charges with their ground state (28 atoms, 12 k-points): 13 min on 32 vCPUs (Intel Xeon).", "Together these used 8.2 vCPU-hours."]}}